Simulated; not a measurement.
{"formula": "N2H3I3", "space_group": "P2_1/m", "property": "spin–orbit splittings at the band edges", "method": {"name": "r²SCAN with spin–orbit coupling", "program": "dft", "known_error": "In our tests on 11 semiconductors with no atom heavier than tellurium, r²SCAN's split-off energies were typically 5% under the measured ones (in Carrier and Wei, arXiv:cond-mat/0403409), while its gaps are usually too narrow, and its spin splittings have had only one test against measurement (Sakano et al., arXiv:1205.3005)."}, "notes": ["The bands, and so the gap, were made self-consistent with spin–orbit coupling, with no atom moved.", "The crystal has an inversion, which with time reversal keeps every level twofold, so no band's spins are split.", "Coordinates of k are in the reciprocal axes of the conventional cell."], "caution": "The crystal's structure or ground state is in some doubt; see the notes after the results.", "structure": {"cell": {"a": 6.213, "b": 7.51, "c": 7.032, "beta": 98}, "sites": [["N", "2e", 0.0469, 0.25, 0.8193], ["N", "2e", 0.5448, 0.25, 0.2633], ["H", "2e", 0.3907, 0.25, 0.2967], ["H", "4f", 0.4343, 0.6398, 0.8161], ["I", "2a", 0, 0, 0], ["I", "2e", 0.3657, 0.25, 0.7363], ["I", "2e", 0.8166, 0.25, 0.5532]], "relaxed_in": "r²SCAN+rVV10", "starting_structure": "a measured one from the Crystallography Open Database"}, "values": {"r²SCAN_gap_without_the_coupling_eV": 0.83, "r²SCAN_gap_with_the_coupling_eV": 0.86, "valence_top_at": "zone-boundary point k = (0.5, 0, −0.5)", "conduction_bottom_at": "near k = (0.27, 0, 0.19)", "valence_spin_splitting_meV": 0, "valence_spin_splitting_coefficient_α_eV_Å": 0, "conduction_spin_splitting_meV": 0, "conduction_spin_splitting_coefficient_α_eV_Å": 0}, "ground_state": {"method": "r²SCAN+rVV10", "program": "dft", "energy_above_hull_meV_per_atom": 397, "magnetic_order": "none"}, "notes_on_the_results": {"notes": ["Without the coupling, neither edge is a threefold level that lies clear of the other bands, so no split-off energy is given.", "The remaining notes are on the crystal's structure and ground state.", "At its size, the gap in r²SCAN+rVV10 is typically 20 to 40% too narrow, by our tests, and can be under half the real one."]}, "run_times": {"this_property": ["r²SCAN single point (16 atoms, 36 k-points): 9 s on 4 vCPUs (AMD EPYC).", "r²SCAN single point (16 atoms, 120 k-points): 7 s on 16 vCPUs (AMD EPYC).", "r²SCAN single point with band energies, 2 runs (16 atoms, 72 k-points): 14 s (bands at 38 k-points) and 21 s (bands at 136 k-points) on 16 vCPUs (Intel Xeon).", "r²SCAN single point with band energies (16 atoms, 72 k-points, bands at 11 k-points): 19 s on 4 vCPUs (AMD EPYC).", "r²SCAN+SOC single point with band energies (16 atoms, 48 k-points, with a search for the band edges over many further k-points): 14 s on 16 vCPUs (AMD EPYC).", "Together these used 17 vCPU-minutes."]}}